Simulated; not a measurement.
{"fragment": "Ni(CO)", "formula": "NiCO", "face": "NiAl(110)", "about": "Part of a network of reactions for the thermal atomic layer deposition of NiAl on itself. The slab was cut from the crystal at rev-vdW-DF2's lattice (a = 2.881 Å), and is 6.2 Å thick, with its lowest 50% of atoms held and Al and Ni outermost. In rev-vdW-DF2 it had the lowest surface energy of 8 endings of 5 low-index faces that aren't polar, each in its smallest cell, at chemical potentials midway between those of the film's equilibria with its two neighbouring solids. In rev-vdW-DF2's tests of this slab with Cl, CO and an adatom, a finer k-mesh than the energies' moved an energy of adsorption by up to 0.02 eV (1.2%), a wider cell (where the site was the same) by 0.01 eV (1.1%), and more held layers by 0.04 eV (2.9%), where the percentages are of those energies' mean size.", "method": "Plane-wave PAW DFT. rev-vdW-DF2 made the structures and vibrations, from starts that learned potentials proposed, and r²SCAN+rVV10, optB88-vdW and RPBE are single points on those structures. optB88-vdW is close kin to rev-vdW-DF2, so their agreement shows little, and RPBE has no dispersion, so it binds large fragments too weakly. A star marks what is adsorbed. Each fragment is alone in its cell on a clean face, where a film that grows is crowded and rough. Energies are electronic, with no zero-point energy unless they say so. The slab is Al32Ni32, with its lowest 32 atoms held, in a cell of 0.94 nm² by 22.5 Å, with a dipole correction. Its k-mesh is 2×2 shifted for structures and 3×3 for energies, which are extrapolated from a Gaussian smearing of 0.2 eV. Each energy had a search for lower electronic states. rev-vdW-DF2's also tested for a magnet, and the other methods have spin only where it found one. Free molecules and solids were relaxed in rev-vdW-DF2 too, in cells and meshes of their own, and each method has one cutoff for them and the slab. Atoms count as bonded within 1.22 times the sum of their covalent radii plus 0.1 Å, and hollows of different stacking aren't told apart. Wavenumbers are with the slab held still, so by the reduced mass the stretch of a bond to one of its atoms is too low, by up to about half where that atom is much the lighter.", "search": "The learned potential PET-MAD relaxed 112 starts, which were made by docking it at random sites. It then tried 64 changes to the lowest. Another learned potential relaxed 144 more starts. DFT relaxed 5 of the proposed structures.", "known_errors": ["Against 9 binding energies of H, O and small molecules on Ru, Rh and Ir, derived from measurements, the mean absolute error was 0.33 eV (29% of the mean size) in rev-vdW-DF2, 0.49 (43%) in r²SCAN+rVV10, 0.33 (29%) in optB88-vdW and 0.29 (25%) in RPBE. In rev-vdW-DF2, all of them were too strong. RPBE's error is mostly that of NH₃ and two alkanes, which it binds too weakly or not at all. In rev-vdW-DF2, 7 differences between them of over 0.2 eV (0.61 on average) were 25% off, and 100% had the right sign. So rev-vdW-DF2 missed our pass mark (0.2 eV and 25%, with differences under 50% off and 85% right in sign). Trends between faces are barely tested. No measured case had a halogen, a precursor or a large ligand, or was on Mo or a compound.", "In all 26 whole reactions that were checked against tabulated enthalpies (of metal halides, carbonyls and RuO₄), all four methods put the way from the gaseous precursor to the film too far uphill, by a mean 1.6 to 1.9 eV a molecule (47% to 57% of the mean size). Their spread doesn't show this error, and how it's shared among the steps is unknown.", "A random 75 early fragments were searched again, about three times as hard and from another seed. In rev-vdW-DF2 that found a state over 0.1 eV lower (3% of a mean formation energy) in 6 of them, by at most 0.8 eV. The larger ones among them had had about 50 to 65 starts on PET-MAD, where later ones have 112."], "formation_energy_eV": {"reaction": "Ni(solid) + CH4(g) + H2O(g) → Ni(CO)* + 3 H2(g)", "rev-vdW-DF2": 1.98, "r²SCAN+rVV10": 2.36, "optB88-vdW": 1.84, "RPBE": 2.11, "range": "0.52 eV, 25% of their mean size (0.52 eV without RPBE)", "signs": "agree"}, "in_rev-vdW-DF2": {"bonded": "Ni to 2 Al and 2 Ni", "bonds_to_the_slab_Å": {"Ni1–Ni(s)": [2.31, 2.41], "Ni1–Al(s)": [2.52, 2.52]}, "own_bonds_Å": {"Ni1–C2": 1.75, "C2–O3": 1.15}, "bader_charge_e": -0.47, "bader_charges_e": {"Ni1": -0.26, "C2": 0.89, "O3": -1.1}, "work_function_eV": {"clean": 4.89, "with_it": 5.08}, "d_band_centre_of_the_bonded_atoms_when_clean_eV": -1.53, "largest_move_of_a_slab_atom_Å": 0.17, "wavenumbers_cm-1": "22 40 111 125 157 354 365 503 2000", "poses_and_their_eV_above_it_on_the_structures_mesh": [["Ni to 2 Al and 2 Ni", 0.0], ["Ni to 2 Al and 1 Ni", 0.02], ["Ni to 2 Al and 2 Ni; C to 1 Ni", 0.13]], "structure_Å": "Ni1 0.00 0.00 1.57; C2 0.63 0.88 2.95; O3 1.07 1.52 3.80; Al(s) 1.69 -1.08 0.04; Al(s) -1.58 1.24 0.04; Ni(s) -0.86 -1.22 -0.20; Ni(s) 0.99 1.40 -0.13"}, "run_times": ["a search for a fragment's poses with the learned potential PET-MAD (67 atoms): 442 s on 16 vCPUs (AMD EPYC).", "relaxations with a learned potential, and not DFT (67 atoms): 26 s on one shared H100.", "rev-vdW-DF2 relaxation of a slab, 6 runs (64 to 67 atoms): 23 to 170 s each on 16 vCPUs (AMD EPYC).", "rev-vdW-DF2 single point on a slab, with a search for lower electronic states, 4 runs (64 to 67 atoms): 11 to 206 s each on 16 vCPUs (AMD EPYC).", "r²SCAN+rVV10 single point on a slab, with a search for lower electronic states, 2 runs (64 to 67 atoms): 71 to 113 s each on 16 vCPUs (AMD EPYC).", "optB88-vdW single point on a slab, with a search for lower electronic states, 2 runs (64 to 67 atoms): 18 to 34 s each on 16 vCPUs (AMD EPYC).", "RPBE single point on a slab, with a search for lower electronic states, 2 runs (64 to 67 atoms): 17 to 27 s each on 16 vCPUs (AMD EPYC).", "rev-vdW-DF2 force constants of an adsorbate by finite differences in the DFT code (67 atoms): 176 s on 16 vCPUs (AMD EPYC)."]}